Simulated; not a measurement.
{"subject": "A step of wet etching: the Si–N bond of Si(NHSiH₃)₂(NH₂)–NH₂, attacked in water by water, helped by NH₃, with 3 further water molecules", "context": "The cluster is a free molecule that stands for one site of silicon nitride, with no lattice to hold it. The etchant is met in ammonia and the SC-1 clean. Clusters and etchants are crossed systematically, so this needn't be a workable etch, and one step's rate isn't a film's etch rate.", "cluster_smiles": "N[Si:1](N[SiH3])(N[SiH3])[NH2:2]", "etchant_smiles": "[OH2:3].N", "numbered_atoms": "1 is the centre, 2 leaves it, and 3 or an atom like it attacks. Protons on N, O, S and halogens are free to move, so the names are of the starting forms.", "total_charge": 0, "method": {"search": "A learned potential (OrbMol-v2), with a correction for the solvent that we fitted to DFT, searched at random for the complexes, intermediates and saddles, with protons passing directly or by way of the other molecules. It kept only paths on which the named etchant breaks the named bond, though a water may bind the centre too, and which leave the cluster's other bonds whole. So an attack by another of the molecules, on another bond or on a capping group may be faster. Most of that search ran on a quicker network that we taught to copy the potential, which then refined the lowest. All structures are closed shells, so no path by way of radicals, or of the solid's own electrons and holes, was searched.", "structures_and_vibrations": "B3LYP-D4 in PySCF, in a C-PCM continuum of water with SMD's radii (but at least 2 Å for metals), then converged the lowest candidates, followed each saddle downhill to both its ends by relaxations in short steps, and gave the vibrations, by differences of its forces. Its basis is def2-SVP on H to F, and def2-TZVP on heavier atoms without the main groups' f functions, with diffuse functions on N, chalcogens and halogens. Every structure, vibration and energy here is from DFT or beyond. ", "energies": "Final energies are single points by PySCF, in the def2-TZVPD basis with density fitting, in SMD's continuum of water at 25 °C, with SMD18's radii for Br and I and at least 2 Å for each metal. Elements past Kr have def2's scalar-relativistic core potentials, and there is no other relativity, no spin–orbit coupling and no counterpoise correction. The second continuum is C-PCM, with 1.2 times the van der Waals radii (1.32 Å for H, and at least 2.4 Å for metals) and no surface tensions. The values in a vacuum are on the same structures. There most ions with two or more negative charges don't bind their last electrons, which only the basis holds in. CCSD(T) is a composite estimate of its basis limit in a vacuum, with ωB97M-V's solvation energy added: Hartree–Fock in quadruple zeta, MP2's correlation extrapolated from triple and quadruple zeta (both by PySCF), and Psi4's DLPNO-CCSD(T) less its local MP2 in triple zeta, with its normal cut-offs, but for a tight one on pairs and looser ones on triples. The bases are jun-cc-pV(n+d)Z for H, B to F and Al to Cl, cc-pwCVnZ for the d block, and aug-cc-pwCVnZ less its highest diffuse shell for the heavier p block, with core potentials from Cu on. The d block's outer cores and the heavier p block's d shells are correlated, and other cores are frozen. On 14 small reactions of ours, the local approximation was 0.014 eV (0.6% of their mean size) from canonical CCSD(T) on average, and at most 0.04 eV (3%), and bound every complex a little too weakly.", "charges_and_bond_orders": "Charges, Wiberg's bond orders (both in intrinsic atomic orbitals) and frontier levels are ωB97M-V's in SMD. Atoms are numbered by their lines in that point's own structure, and angles are in degrees.", "free_energies": "A free energy adds to each method's energy the zero-point and thermal terms of a rigid rotor and harmonic oscillator, with Grimme's free-rotor entropy for soft modes, at 1 mol/L. Each state is the lowest arrangement that was found for it, with no symmetry number or entropy of conformers, so values are for one bond. Changes of conformer and of hydrogen bonds, the moves of protons away from an intermediate's centre or within the reactants' and products' complexes, and a metal's uptake of water are all taken to be fast.", "barriers_and_rates": "The barrier is the largest rise in free energy along the path, from the separate reactants, their complex, or any intermediate that is reached before that rise's top. B3LYP-D4, with estimated thermal terms, judges which minima off the path are so reached. But where such a minimum seemed deep enough to raise the barrier, and its way in lay within about 30 kJ/mol of that top, ωB97M-V at 25 °C settles it for all methods. Every method's barrier is along the path that is lowest by ωB97M-V, which needn't be its own lowest. Rates are Eyring's, with no tunnelling or recrossing. The continuum is that of pure water at 25 °C at every temperature, which is a rough stand-in for a hot or concentrated bath, and its own entropy is counted in the energy. Bringing molecules together costs a gas's entropy here, so a barrier from the separate reactants probably grows too fast with temperature, by roughly 15 kJ/mol in 100 K, and these rates give no reliable activation energy."}, "known_errors": "These calculations missed their check against measurements, in every method. On 31 measured rates of molecules in water, ωB97M-V's barriers are 13 kJ/mol (17%) off on average, which is over a hundredfold in rate. It orders 49 of 53 clearly different pairs of molecules' rates rightly, but its differences are about as far off as the measured ones are large. Against 19 etch rates of Si, Ge and their compounds, each taken as one site's barrier, it's 27 kJ/mol (30%) off, and orders only 16 of 21 clear pairs rightly, so it doesn't predict selectivities. Its 22 activation energies are 30 kJ/mol (51%) too low on average. No molecule tested an oxidation, fluoride's attack on Si, or any bond of Si or Ge but Si–O, and nothing tested HfO₂, ZrO₂, a low-k film or any III–V compound but AlN. For Si–N bonds, ωB97M-V's barriers are 38 kJ/mol (40%) too low on average against six etch rates of silicon nitride, and they wrongly make it faster than silica in dilute HF. Water's own path also runs in such a bath, so a barrier above water's doesn't mean that this etchant slows the step. In our own tests, three new searches in place of the one, with an earlier and less thorough way of following them up, moved 102 barriers by 4 kJ/mol (6%) on average, 13 of them by over 10, and by at most 26. Converging and vibrating the structures again in a triple-zeta basis on every atom moved 21 smaller cases' barriers by 1.2 kJ/mol (1.4%) on average, and by at most 4. The forces leave out the grid's response. Adding it, on a finer grid, moved 34 structures' free energies by 0.3 kJ/mol on average (0.4% of a typical barrier), and by at most 3.", "separate_reactants": {"about": "The zero of every level is the cluster alone at 1 mol/L, and the etchant together with its waters at 1 mol/L, each in the continuum.", "cluster": {"centre": "Si2", "centre's_charge": 1.74, "centre's_neighbours": [{"atoms": "Si2–N3", "group": "NH₂, which leaves", "length_ang": 1.723, "bond_order": 0.78, "charge": -1.05, "hydrogen_bonds_accepted": 0}, {"atoms": "Si2–N1", "group": "NH₂", "length_ang": 1.717, "bond_order": 0.82, "charge": -1.05, "hydrogen_bonds_accepted": 0, "angle_from_the_leaving_atom": 124}, {"atoms": "Si2–N4", "group": "NH(Si)", "length_ang": 1.727, "bond_order": 0.76, "charge": -1.2, "hydrogen_bonds_accepted": 0, "angle_from_the_leaving_atom": 103}, {"atoms": "Si2–N6", "group": "NH(Si)", "length_ang": 1.727, "bond_order": 0.76, "charge": -1.2, "hydrogen_bonds_accepted": 0, "angle_from_the_leaving_atom": 103}], "highest_filled_eV": -9.36, "lowest_empty_eV": 0.837}, "etchant_with_its_waters": {"molecules": "NH₃ + 4 H₂O", "highest_filled_eV": -10.638, "imaginary_modes_counted_as_real_per_cm": ["34i"]}}, "mechanism": "associative: the centre takes a new group, and the bond breaks afterwards", "lowest_path_found": [{"point": "the reactants' complex", "molecules": "Si₃H₁₂N₄ + NH₃ + 4 H₂O", "free_energy_at_25_C_kJ_per_mol": {"ωB97M-V": 21.8, "PBE0-D3(BJ)": 13.7, "r²SCAN-D4": 17.3, "LC-ωPBE-D3(BJ)": 18.5, "ωB97M-V in C-PCM": 31.3}, "energy_without_thermal_terms_by_ωB97M-V_kJ_per_mol": -40.3, "centre": "Si2", "centre's_charge": 1.75, "centre's_neighbours": [{"atoms": "Si2–N7", "group": "NH₂, which leaves", "length_ang": 1.73, "bond_order": 0.78, "charge": -1.02, "hydrogen_bonds_accepted": 1}, {"atoms": "Si2–N1", "group": "NH₂", "length_ang": 1.733, "bond_order": 0.77, "charge": -1.01, "hydrogen_bonds_accepted": 1, "angle_from_the_leaving_atom": 110}, {"atoms": "Si2–N3", "group": "NH(Si)", "length_ang": 1.719, "bond_order": 0.77, "charge": -1.19, "hydrogen_bonds_accepted": 0, "angle_from_the_leaving_atom": 105}, {"atoms": "Si2–N5", "group": "NH(Si)", "length_ang": 1.725, "bond_order": 0.76, "charge": -1.19, "hydrogen_bonds_accepted": 0, "angle_from_the_leaving_atom": 117}]}, {"point": "saddle 1", "what": "Between the two ends of its descents, Si2–O8 forms and H25 moves from O8 to N9.", "unstable_mode_per_cm": "663i", "that_mode_mostly_changes": ["N9–H25", "O8–H25"], "free_energy_at_25_C_kJ_per_mol": {"ωB97M-V": 72.3, "PBE0-D3(BJ)": 61.6, "r²SCAN-D4": 54.4, "LC-ωPBE-D3(BJ)": 67.0, "ωB97M-V in C-PCM": 79.5}, "energy_without_thermal_terms_by_ωB97M-V_kJ_per_mol": -5.3, "centre": "Si2", "centre's_charge": 1.69, "centre's_neighbours": [{"atoms": "Si2–N7", "group": "NH₂, which leaves", "length_ang": 1.822, "bond_order": 0.64, "charge": -0.99, "hydrogen_bonds_accepted": 1}, {"atoms": "Si2–N1", "group": "NH₂", "length_ang": 1.763, "bond_order": 0.74, "charge": -0.99, "hydrogen_bonds_accepted": 1, "angle_from_the_leaving_atom": 93}, {"atoms": "Si2–N3", "group": "NH(Si)", "length_ang": 1.753, "bond_order": 0.73, "charge": -1.18, "hydrogen_bonds_accepted": 0, "angle_from_the_leaving_atom": 98}, {"atoms": "Si2–N5", "group": "NH(Si)", "length_ang": 1.768, "bond_order": 0.7, "charge": -1.16, "hydrogen_bonds_accepted": 1, "angle_from_the_leaving_atom": 94}, {"atoms": "Si2–O8", "group": "OH₂", "length_ang": 2.013, "bond_order": 0.34, "charge": -0.77, "hydrogen_bonds_accepted": 0, "angle_from_the_leaving_atom": 175}], "other_changing_bonds": [{"atoms": "O8–H25", "length_ang": 1.172, "bond_order": 0.46}, {"atoms": "N9–H25", "length_ang": 1.336, "bond_order": 0.4}]}, {"point": "intermediate 1", "what": "an adduct", "molecules": "Si₃H₁₃N₄O⁻ + NH₄⁺ + 3 H₂O", "free_energy_at_25_C_kJ_per_mol": {"ωB97M-V": 71.0, "PBE0-D3(BJ)": 60.5, "r²SCAN-D4": 53.4, "LC-ωPBE-D3(BJ)": 66.7, "ωB97M-V in C-PCM": 77.3}, "energy_without_thermal_terms_by_ωB97M-V_kJ_per_mol": -19.8, "centre": "Si2", "centre's_charge": 1.69, "centre's_neighbours": [{"atoms": "Si2–N7", "group": "NH₂, which leaves", "length_ang": 1.861, "bond_order": 0.59, "charge": -0.98, "hydrogen_bonds_accepted": 1}, {"atoms": "Si2–N1", "group": "NH₂", "length_ang": 1.778, "bond_order": 0.72, "charge": -0.99, "hydrogen_bonds_accepted": 1, "angle_from_the_leaving_atom": 90}, {"atoms": "Si2–N3", "group": "NH(Si)", "length_ang": 1.769, "bond_order": 0.71, "charge": -1.17, "hydrogen_bonds_accepted": 0, "angle_from_the_leaving_atom": 95}, {"atoms": "Si2–N5", "group": "NH(Si)", "length_ang": 1.785, "bond_order": 0.68, "charge": -1.15, "hydrogen_bonds_accepted": 1, "angle_from_the_leaving_atom": 91}, {"atoms": "Si2–O8", "group": "OH", "length_ang": 1.851, "bond_order": 0.47, "charge": -0.88, "hydrogen_bonds_accepted": 1, "angle_from_the_leaving_atom": 174}]}, {"point": "saddle 2", "what": "Between the two ends of its descents, H26 moves from O8 to N7 and H29 moves from N9 to O8.", "unstable_mode_per_cm": "824i", "that_mode_mostly_changes": ["N7–H26", "O8–H26"], "free_energy_at_25_C_kJ_per_mol": {"ωB97M-V": 67.7, "PBE0-D3(BJ)": 55.3, "r²SCAN-D4": 45.0, "LC-ωPBE-D3(BJ)": 61.1, "ωB97M-V in C-PCM": 73.2}, "energy_without_thermal_terms_by_ωB97M-V_kJ_per_mol": -8.8, "note": "By ωB97M-V, with the thermal terms, it lies under a neighbouring minimum, and so is no barrier from that side.", "centre": "Si2", "centre's_charge": 1.7, "centre's_neighbours": [{"atoms": "Si2–N7", "group": "NH₂, which leaves", "length_ang": 1.904, "bond_order": 0.54, "charge": -0.91, "hydrogen_bonds_accepted": 1}, {"atoms": "Si2–N1", "group": "NH₂", "length_ang": 1.775, "bond_order": 0.7, "charge": -0.99, "hydrogen_bonds_accepted": 1, "angle_from_the_leaving_atom": 90}, {"atoms": "Si2–N3", "group": "NH(Si)", "length_ang": 1.763, "bond_order": 0.72, "charge": -1.17, "hydrogen_bonds_accepted": 0, "angle_from_the_leaving_atom": 89}, {"atoms": "Si2–N5", "group": "NH(Si)", "length_ang": 1.767, "bond_order": 0.72, "charge": -1.18, "hydrogen_bonds_accepted": 0, "angle_from_the_leaving_atom": 93}, {"atoms": "Si2–O12", "group": "OH", "length_ang": 1.831, "bond_order": 0.48, "charge": -0.88, "hydrogen_bonds_accepted": 1, "angle_from_the_leaving_atom": 176}], "other_changing_bonds": [{"atoms": "N7–H26", "length_ang": 1.361, "bond_order": 0.39}, {"atoms": "O8–H26", "length_ang": 1.167, "bond_order": 0.48}, {"atoms": "N9–H29", "length_ang": 1.076, "bond_order": 0.71}]}, {"point": "intermediate 2", "what": "an adduct", "molecules": "Si₃H₁₄N₄O + NH₃ + 3 H₂O", "free_energy_at_25_C_kJ_per_mol": {"ωB97M-V": 9.2, "PBE0-D3(BJ)": 6.7, "r²SCAN-D4": 1.1, "LC-ωPBE-D3(BJ)": 9.2, "ωB97M-V in C-PCM": 13.6}, "energy_without_thermal_terms_by_ωB97M-V_kJ_per_mol": -71.7, "centre": "Si2", "centre's_charge": 1.72, "centre's_neighbours": [{"atoms": "Si2–N7", "group": "NH₃, which leaves", "length_ang": 2.134, "bond_order": 0.34, "charge": -0.77, "hydrogen_bonds_accepted": 0}, {"atoms": "Si2–N1", "group": "NH₂", "length_ang": 1.762, "bond_order": 0.73, "charge": -1.0, "hydrogen_bonds_accepted": 1, "angle_from_the_leaving_atom": 84}, {"atoms": "Si2–N3", "group": "NH(Si)", "length_ang": 1.801, "bond_order": 0.63, "charge": -1.18, "hydrogen_bonds_accepted": 0, "angle_from_the_leaving_atom": 179}, {"atoms": "Si2–N5", "group": "NH(Si)", "length_ang": 1.746, "bond_order": 0.74, "charge": -1.17, "hydrogen_bonds_accepted": 0, "angle_from_the_leaving_atom": 86}, {"atoms": "Si2–O12", "group": "OH", "length_ang": 1.679, "bond_order": 0.69, "charge": -0.89, "hydrogen_bonds_accepted": 1, "angle_from_the_leaving_atom": 86}]}, {"point": "saddle 3", "what": "Between the two ends of its descents, Si2–N7 breaks.", "unstable_mode_per_cm": "112i", "that_mode_mostly_changes": ["Si2–N7"], "free_energy_at_25_C_kJ_per_mol": {"ωB97M-V": 7.1, "PBE0-D3(BJ)": 7.3, "r²SCAN-D4": 1.5, "LC-ωPBE-D3(BJ)": 9.9, "ωB97M-V in C-PCM": 10.7}, "energy_without_thermal_terms_by_ωB97M-V_kJ_per_mol": -64.6, "note": "By ωB97M-V, with the thermal terms, it lies under a neighbouring minimum, and so is no barrier from that side.", "centre": "Si2", "centre's_charge": 1.74, "centre's_neighbours": [{"atoms": "Si2–N7", "group": "NH₃, which leaves", "length_ang": 2.509, "bond_order": 0.19, "charge": -0.81, "hydrogen_bonds_accepted": 0}, {"atoms": "Si2–N1", "group": "NH₂", "length_ang": 1.748, "bond_order": 0.75, "charge": -1.0, "hydrogen_bonds_accepted": 1, "angle_from_the_leaving_atom": 79}, {"atoms": "Si2–N3", "group": "NH(Si)", "length_ang": 1.763, "bond_order": 0.68, "charge": -1.19, "hydrogen_bonds_accepted": 0, "angle_from_the_leaving_atom": 179}, {"atoms": "Si2–N5", "group": "NH(Si)", "length_ang": 1.731, "bond_order": 0.76, "charge": -1.18, "hydrogen_bonds_accepted": 0, "angle_from_the_leaving_atom": 81}, {"atoms": "Si2–O12", "group": "OH", "length_ang": 1.657, "bond_order": 0.72, "charge": -0.89, "hydrogen_bonds_accepted": 1, "angle_from_the_leaving_atom": 82}]}, {"point": "the products' complex", "molecules": "Si₃H₁₁N₃O + 2 NH₃ + 3 H₂O", "free_energy_at_25_C_kJ_per_mol": {"ωB97M-V": -27.9, "PBE0-D3(BJ)": -34.7, "r²SCAN-D4": -39.4, "LC-ωPBE-D3(BJ)": -28.4, "ωB97M-V in C-PCM": -27.5}, "energy_without_thermal_terms_by_ωB97M-V_kJ_per_mol": -89.3, "centre": "Si2", "centre's_charge": 1.79, "centre's_neighbours": [{"atoms": "Si2–N7", "group": "NH₃, which leaves", "length_ang": 4.626, "bond_order": 0, "charge": -0.84, "hydrogen_bonds_accepted": 1}, {"atoms": "Si2–N1", "group": "NH₂", "length_ang": 1.733, "bond_order": 0.76, "charge": -1.02, "hydrogen_bonds_accepted": 1}, {"atoms": "Si2–N3", "group": "NH(Si)", "length_ang": 1.71, "bond_order": 0.8, "charge": -1.19, "hydrogen_bonds_accepted": 0}, {"atoms": "Si2–N5", "group": "NH(Si)", "length_ang": 1.725, "bond_order": 0.75, "charge": -1.2, "hydrogen_bonds_accepted": 0}, {"atoms": "Si2–O10", "group": "OH", "length_ang": 1.645, "bond_order": 0.74, "charge": -0.92, "hydrogen_bonds_accepted": 1}]}], "barrier": {"at_25_C_kJ_per_mol": {"ωB97M-V": 72.3, "PBE0-D3(BJ)": 61.6, "r²SCAN-D4": 54.4, "LC-ωPBE-D3(BJ)": 67.0, "ωB97M-V in C-PCM": 79.5}, "range_over_the_methods_kJ_per_mol": 25.1, "that_range_as_percent_of_ωB97M-V's_barrier": 35, "by_ωB97M-V_it_runs": "from the separate reactants to saddle 1", "its_parts_by_ωB97M-V_kJ_per_mol": {"energy_in_a_vacuum": -11.2, "the_continuum": 5.9, "zero_point_energy": 12.5, "thermal_enthalpy": -8.5, "minus_T_times_entropy": 73.6}, "the_same_rise_by_the_structures'_B3LYP-D4_kJ_per_mol": 79.9}, "rates": [{"celsius": 25, "barrier_by_ωB97M-V_kJ_per_mol": 72.3, "log10_of_the_rate_per_second_with_1_mol_per_L_of_etchant": {"ωB97M-V": 0.1, "PBE0-D3(BJ)": 2.0, "r²SCAN-D4": 3.3, "LC-ωPBE-D3(BJ)": 1.1, "ωB97M-V in C-PCM": -1.1}, "log10_of_the_dilute_rate_constant_from_the_separate_reactants_by_ωB97M-V_L_per_mol_s": 0.1}, {"celsius": 80, "barrier_by_ωB97M-V_kJ_per_mol": 85.6, "log10_of_the_rate_per_second_with_1_mol_per_L_of_etchant": {"ωB97M-V": 0.2, "PBE0-D3(BJ)": 1.8, "r²SCAN-D4": 2.9, "LC-ωPBE-D3(BJ)": 1.0, "ωB97M-V in C-PCM": -0.9}}], "net_reaction": {"about": "That bond's reaction with the neutral reagent, between separate molecules in the continuum with no explicit water, each at 1 mol/L but for water, which is pure. Against eight measured equilibria, ωB97M-V's net reactions are 28 kJ/mol (109%) too favourable for the four in which HF replaces a borate's OH, and 6 (47%) off on average for the rest.", "smiles": "N[Si](N)(N[SiH3])N[SiH3] + O >> N + N[Si](O)(N[SiH3])N[SiH3]", "free_energy_at_25_C_kJ_per_mol": {"ωB97M-V": -49.8, "PBE0-D3(BJ)": -46.9, "r²SCAN-D4": -51.9, "LC-ωPBE-D3(BJ)": -47.0, "CCSD(T)": -48.9, "ωB97M-V in C-PCM": -56.0}, "energy_without_thermal_terms_by_ωB97M-V_kJ_per_mol": -38.3}, "other_saddles_or_held_points": {"about": "These are the structures' own B3LYP-D4 energies, with no thermal terms, above the reactants' complex. None is on the paths above.", "list": [{"between": ["intermediate 1", "an adduct"], "is_a_saddle": true, "energy_kJ_per_mol": 51.2, "changing_bonds_ang": ["N–H 1.33", "O–H 1.19"]}, {"between": ["the reactants' complex", "an adduct"], "is_a_saddle": true, "energy_kJ_per_mol": 70.4, "changing_bonds_ang": ["N–H 1.07", "Si–O 2.25"]}, {"between": ["the reactants' complex", "intermediate 2"], "is_a_saddle": true, "energy_kJ_per_mol": 71.1, "changing_bonds_ang": ["Si–O 2.61"]}]}, "starts_in_the_search": 9453, "series": ["Si–NH₂, with NH₂ or NHSiH₃ on the centre, in which what changes is the number of NHSiH₃ groups on the centre", "Si(NHSiH₃)₂(NH₂)–NH₂ with each etchant"], "structures_ang": {"the separate cluster": ["N -2.078 -1.458 -0.126", "Si -0.740 -0.382 -0.084", "N -0.831 1.268 -0.572", "N 0.408 -1.050 -1.188", "Si 1.712 -0.251 -1.990", "N -0.308 -0.267 1.584", "Si 0.581 0.983 2.375", "H -2.837 -1.350 0.543", "H -2.434 -1.792 -1.020", "H -0.946 1.498 -1.558", "H -1.343 1.936 0.000", "H 0.391 -2.064 -1.290", "H 2.580 0.507 -1.050", "H 2.537 -1.284 -2.667", "H 1.243 0.717 -3.017", "H -0.499 -1.092 2.153", "H 1.868 1.288 1.695", "H -0.177 2.261 2.452", "H 0.874 0.532 3.760"], "the reactants' complex": ["N 0.627 1.450 -1.060", "Si 1.022 -0.234 -0.964", "N 0.292 -1.014 0.383", "Si 1.025 -1.331 1.914", "N 2.732 -0.273 -0.735", "Si 3.822 -1.596 -0.951", "N 0.406 -1.068 -2.349", "O -2.270 2.093 1.467", "N -2.929 -0.527 2.047", "O -2.459 -0.720 -2.029", "O -2.482 1.960 -1.221", "O 0.496 2.571 1.501", "H 1.232 2.018 -1.655", "H -0.346 1.676 -1.283", "H -0.676 -1.316 0.279", "H -0.025 -1.852 2.825", "H 2.118 -2.336 1.833", "H 1.614 -0.105 2.516", "H 3.159 0.619 -0.481", "H 3.009 -2.825 -1.115", "H 4.686 -1.438 -2.153", "H 4.722 -1.751 0.220", "H 0.633 -0.685 -3.267", "H 0.512 -2.083 -2.375", "H -2.463 1.140 1.719", "H -1.301 2.219 1.582", "H -3.866 -0.605 2.449", "H -2.936 -1.069 1.179", "H -2.296 -1.010 2.688", "H -1.495 -0.864 -2.183", "H -2.517 0.220 -1.744", "H -3.220 2.514 -1.515", "H -2.455 2.051 -0.229", "H 0.633 2.167 0.598", "H 0.997 2.003 2.105"], "saddle 1": ["N -0.482 0.475 1.628", "Si 0.712 0.154 0.373", "N 2.367 -0.202 0.827", "Si 3.694 0.884 0.942", "N 0.225 -0.273 -1.273", "Si 0.646 -1.749 -2.080", "N 0.914 1.924 -0.012", "O 0.331 -1.794 0.704", "N -2.080 -2.483 0.666", "O -1.359 3.163 -0.917", "O -2.928 1.434 0.617", "O -2.696 -0.392 -1.461", "H -0.636 -0.257 2.319", "H -0.354 1.359 2.121", "H 2.610 -1.175 1.009", "H 4.875 0.107 1.407", "H 3.467 1.991 1.911", "H 4.062 1.529 -0.350", "H 0.242 0.531 -1.901", "H -0.353 -2.829 -1.883", "H 1.981 -2.290 -1.716", "H 0.672 -1.443 -3.538", "H 1.143 2.529 0.778", "H 1.587 2.138 -0.749", "H -0.790 -2.135 0.716", "H 0.743 -2.159 1.501", "H -2.527 -1.908 -0.061", "H -2.214 -3.467 0.425", "H -2.565 -2.309 1.550", "H -1.462 2.912 -1.848", "H -0.519 2.683 -0.610", "H -2.528 2.151 0.073", "H -2.116 1.010 1.015", "H -2.953 0.252 -0.760", "H -1.712 -0.358 -1.421"], "intermediate 1": ["N -0.457 0.458 1.665", "Si 0.723 0.062 0.396", "N 2.422 -0.171 0.829", "Si 3.689 0.980 0.935", "N 0.233 -0.294 -1.283", "Si 0.626 -1.787 -2.066", "N 0.897 1.870 -0.009", "O 0.394 -1.737 0.686", "N -2.171 -2.463 0.575", "O -1.319 3.123 -0.917", "O -2.876 1.439 0.653", "O -2.663 -0.431 -1.354", "H -0.620 -0.263 2.365", "H -0.305 1.344 2.147", "H 2.713 -1.127 1.027", "H 4.914 0.272 1.400", "H 3.419 2.085 1.897", "H 4.028 1.639 -0.359", "H 0.289 0.510 -1.907", "H -0.379 -2.858 -1.840", "H 1.965 -2.341 -1.734", "H 0.626 -1.515 -3.533", "H 1.140 2.471 0.781", "H 1.578 2.076 -0.742", "H -1.126 -2.231 0.682", "H 0.814 -2.091 1.482", "H -2.549 -1.818 -0.154", "H -2.299 -3.436 0.283", "H -2.665 -2.310 1.459", "H -1.433 2.860 -1.842", "H -0.481 2.622 -0.599", "H -2.475 2.147 0.096", "H -2.063 1.012 1.052", "H -2.910 0.252 -0.685", "H -1.677 -0.346 -1.389"], "saddle 2": ["N -1.327 0.843 -0.643", "Si 0.440 0.681 -0.637", "N 1.243 -0.271 0.610", "Si 1.609 -1.946 0.646", "N 1.385 1.419 -1.935", "Si 1.446 0.968 -3.590", "N 0.581 2.220 0.475", "O -0.616 1.977 2.687", "N -1.122 -0.597 3.241", "O -1.606 -2.762 -1.333", "O -2.447 -1.171 0.864", "O 0.206 -0.822 -1.656", "H -1.783 0.543 -1.504", "H -1.705 1.751 -0.380", "H 1.540 0.236 1.442", "H 2.366 -2.415 -0.549", "H 2.466 -2.194 1.839", "H 0.428 -2.843 0.775", "H 1.790 2.331 -1.733", "H 2.246 1.994 -4.315", "H 0.116 0.896 -4.259", "H 2.104 -0.348 -3.828", "H 0.213 3.056 0.012", "H 1.557 2.444 0.689", "H -0.093 2.455 3.348", "H -0.055 2.100 1.672", "H -1.773 -0.674 4.029", "H -1.578 -0.971 2.373", "H -0.870 0.435 3.073", "H -2.259 -2.648 -2.039", "H -0.936 -2.034 -1.480", "H -2.247 -1.903 0.242", "H -2.057 -0.379 0.377", "H 1.019 -1.236 -1.976", "H -0.280 -1.136 3.462"], "intermediate 2": ["N -1.806 0.911 -0.345", "Si -0.056 0.865 -0.137", "N -0.047 1.613 1.501", "Si 0.834 1.126 2.883", "N 0.979 2.065 -0.871", "Si 1.608 3.441 -0.047", "N -0.081 -0.057 -2.061", "O -1.680 -2.659 -1.991", "N 1.778 -2.525 -1.093", "O -2.823 -1.628 0.271", "O -0.698 -2.361 1.929", "O 0.638 -0.559 0.420", "H -2.189 1.021 -1.283", "H -2.303 1.540 0.283", "H -0.705 2.375 1.664", "H 2.264 0.846 2.587", "H 0.309 -0.092 3.572", "H 0.787 2.223 3.892", "H 1.214 2.012 -1.860", "H 2.554 3.138 1.058", "H 2.380 4.213 -1.066", "H 0.577 4.367 0.493", "H 0.861 -0.286 -2.388", "H -0.488 0.556 -2.772", "H -2.365 -2.761 -2.668", "H -0.621 -0.934 -2.080", "H 2.275 -3.158 -0.461", "H 1.060 -3.084 -1.561", "H 2.449 -2.248 -1.814", "H -2.163 -2.344 -1.185", "H -2.490 -0.704 0.085", "H -0.732 -2.058 2.849", "H -2.194 -1.964 0.948", "H -0.184 -1.660 1.448", "H 1.056 -1.228 -0.203"], "saddle 3": ["N -1.799 0.937 -0.306", "Si -0.083 0.929 0.025", "N -0.067 1.646 1.636", "Si 0.806 1.125 3.020", "N 0.948 2.038 -0.815", "Si 1.724 3.396 -0.089", "N -0.148 -0.121 -2.252", "O -1.739 -2.851 -1.985", "N 1.854 -2.344 -1.100", "O -2.822 -1.628 0.216", "O -0.743 -2.360 1.947", "O 0.575 -0.533 0.441", "H -2.102 1.065 -1.269", "H -2.338 1.563 0.292", "H -0.685 2.441 1.793", "H 2.226 0.819 2.708", "H 0.245 -0.091 3.677", "H 0.775 2.216 4.032", "H 1.107 1.918 -1.812", "H 2.682 3.041 0.991", "H 2.498 4.072 -1.167", "H 0.781 4.398 0.475", "H 0.784 -0.313 -2.623", "H -0.616 0.468 -2.945", "H -2.448 -2.980 -2.632", "H -0.650 -1.015 -2.237", "H 2.380 -2.969 -0.484", "H 1.196 -2.931 -1.618", "H 2.523 -1.980 -1.783", "H -2.183 -2.437 -1.202", "H -2.485 -0.703 0.046", "H -0.792 -2.037 2.860", "H -2.218 -1.964 0.915", "H -0.227 -1.665 1.461", "H 1.040 -1.148 -0.214"], "the products' complex": ["N 1.012 1.159 1.531", "Si 0.039 1.033 0.103", "N 1.019 0.324 -1.105", "Si 0.970 0.651 -2.799", "N -0.603 2.503 -0.533", "Si -2.254 2.871 -0.886", "N 0.605 -3.277 -1.482", "O 1.686 -1.569 2.091", "N -2.625 0.734 2.683", "O -1.272 0.113 0.479", "O 3.149 -1.793 -0.229", "O -0.620 -2.582 0.898", "H 0.546 1.504 2.372", "H 1.904 1.646 1.435", "H 1.696 -0.391 -0.817", "H 1.484 2.004 -3.148", "H 1.823 -0.356 -3.480", "H -0.408 0.559 -3.348", "H 0.063 3.253 -0.725", "H -2.293 4.212 -1.522", "H -3.110 2.905 0.330", "H -2.860 1.882 -1.814", "H 0.687 -4.269 -1.714", "H 0.181 -2.819 -2.292", "H 0.873 -2.019 1.755", "H 1.478 -0.606 1.977", "H -2.459 0.077 3.449", "H -2.368 1.662 3.028", "H 1.554 -2.906 -1.392", "H -1.800 0.349 1.330", "H -3.635 0.752 2.523", "H 3.990 -1.329 -0.104", "H 2.697 -1.743 0.651", "H -0.216 -2.869 0.025", "H -0.932 -1.665 0.729"]}, "run_times": ["search by a learned potential (OrbMol-v2) plus a model of solvation (35 atoms): 1,056 s on 32 vCPUs (AMD EPYC).", "convergence of saddles, with the descents to their ends, by B3LYP-D4 in C-PCM water, in PySCF, 6 runs (35 atoms): 435 to 1,527 s each on 16 vCPUs (AMD EPYC, Intel Xeon).", "relaxation of the lowest candidates by B3LYP-D4 in C-PCM water, in PySCF, 4 runs (35 atoms): 472 to 728 s each on 16 vCPUs (AMD EPYC).", "vibrations by B3LYP-D4 in C-PCM water, in PySCF, 7 runs (35 atoms): 756 to 1,333 s each on 32 vCPUs (AMD EPYC, Intel Xeon).", "def2-TZVPD single points in PySCF, in four functionals in SMD water, and in ωB97M-V also in C-PCM and a vacuum, 9 runs (35 atoms): 682 to 1,010 s each on 8 vCPUs (AMD EPYC, Intel Xeon).", "search by a learned potential (OrbMol-v2) plus a model of solvation, 3 runs (16 to 19 atoms): 270 to 451 s each on 16 vCPUs (AMD EPYC).", "relaxation of the lowest candidates by B3LYP-D4 in C-PCM water, in PySCF, 2 runs (18 to 19 atoms): 179 to 219 s each on 8 vCPUs (AMD EPYC).", "vibrations by B3LYP-D4 in C-PCM water, in PySCF, 2 runs (18 to 19 atoms): 224 to 234 s each on 16 vCPUs (AMD EPYC).", "relaxation of the lowest candidates by B3LYP-D4 in C-PCM water, in PySCF, 3 runs (3 to 16 atoms): 17 to 155 s each on 4 vCPUs (AMD EPYC, Intel Xeon).", "vibrations by B3LYP-D4 in C-PCM water, in PySCF, 3 runs (3 to 16 atoms): 7 to 267 s each on 4 vCPUs (AMD EPYC).", "search by a learned potential (OrbMol-v2) plus a model of solvation, 2 runs (3 to 4 atoms): 10 to 14 s each on 4 vCPUs (AMD EPYC).", "def2-TZVPD single points in PySCF, in four functionals in SMD water, and in ωB97M-V also in C-PCM and a vacuum, 5 runs (3 to 19 atoms): 14 to 300 s each on 4 vCPUs (AMD EPYC)."]}